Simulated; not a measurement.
{"formula": "Ba4RhGa3", "space_group": "Pmm2", "property": "optical response and colour of a metal", "method": {"name": "r²SCAN", "program": "dft", "known_error": "In our tests on 21 metals, its reflectance near 633 nm missed the measured one by 4 percentage points in the median, but by 19 to 28 in copper, TiN and AuAl₂, and in an earlier test by 38 in VN."}, "notes": ["The spectrum is that of independent particles, without local fields or spin–orbit coupling. The free electrons' damping isn't calculated, but taken as 0.1 eV. The transitions between bands are smeared by 0.1 eV, and their lifetimes, which would smooth peaks and dips, are left out.", "A reflectance is a flat surface's at normal incidence, and the colour is that of its mirror reflection in daylight. They and ε are means over polarisations. The film is free-standing and has that mean ε, and the sunlight is AM1.5G. The sphere is far smaller than the wavelength, and a value for a range is a mean over photon energy. The dip is the lowest clear local minimum from 390 to 750 nm, and its place is only rough.", "The lowest plasmon is taken as the first energy at which ε₁ rises through zero with an ε₂ under 2, or under 5 if that zero is sharp. The strongest peak of energy loss can lie far higher. Over 8 eV ε₁ often grazes zero, so the plasmon can be many eV wide, and another zero could have counted. Its energy hasn't been tested against measurement."], "values": {"unscreened_plasma_energy_of_free_electrons_eV": 2.07, "least_unscreened_plasma_energy_over_polarisations_eV": 1.36, "polarisation_of_plasmon_and_onset": "along a", "lowest_plasmon_eV": 9.08, "interband_onset_eV": null, "reflectance_percent": {"450 nm": 49, "550 nm": 50, "633 nm": 50, "650 nm": 49}, "permittivity_at_633_nm": {"ε1": 1.1, "ε2": 15}, "dip_in_reflectance": {"wavelength_nm": 480, "reflectance_percent": 46}, "interband_ε2": {"0.5 eV": 42, "0.75 eV": 28, "1 eV": 20, "1.25 eV": 19, "1.5 eV": 14, "2 eV": 15, "3 eV": 7.7, "5 eV": 4.2}, "colour_CIELAB": {"L*": 76, "a*": 1, "b*": 2, "C*": 2}, "sunlight_absorbed_by_an_opaque_piece_percent": 49, "daylight_through_a_10_nm_film_percent": 32, "width_of_hyperbolic_range_eV": 0.0, "absorption_of_a_small_sphere_in_water_um2_per_um3": {"400 to 700 nm": 22, "700 to 1350 nm": 7.0}, "mean_interband_ε2_from_800_to_2500_nm": 23}, "structure": {"cell": {"a": 4.502, "b": 5.002, "c": 11.992}, "sites": [["Ba", "1a", 0, 0, 0], ["Ba", "1b", 0, 0.5, 0.4791], ["Ba", "1c", 0.5, 0, 0.7061], ["Ba", "1d", 0.5, 0.5, 0.2038], ["Rh", "1a", 0, 0, 0.307], ["Ga", "1b", 0, 0.5, 0.7978], ["Ga", "1c", 0.5, 0, 0.3939], ["Ga", "1d", 0.5, 0.5, 0.9061]], "relaxed_in": "r²SCAN", "starting_structure": "a calculated one from the Alexandria database"}, "ground_state": {"method": "r²SCAN", "program": "dft", "energy_above_hull_meV_per_atom": 59, "magnetic_order": "none"}, "notes_on_the_results": {"notes": ["The free electrons' plasma energy is 2.07 eV (2.6 along a, 2.1 along b and 1.4 along c). The plasmon is given for light polarised along a, where the crystal conducts best. With the transitions between bands, the lowest plasmon lies at 9.08 eV, where that polarisation's ε₁ rises through zero and ε₂, with the free electrons' part, is 0.79.", "For light polarised along a, the ε₂ of the transitions between bands is already over 1 at 0.3 eV, the lowest energy that is looked at, so no onset is given. A clear window, in which it stays under 1 just above the plasmon, is looked for only where the plasmon lies under 5 eV.", "At 633 nm, by axis, ε is −5.4 + 15i along a, 4.6 + 16i along b and 4.2 + 16i along c. Depending on the polarisation, it reflects 57% along a, 46% along b and 46% along c, a contrast of 12 points by the unrounded values.", "The absorption of a small sphere of it in water has no strong, clear peak between 0.5 and 5 eV, but rises to 110 μm² per μm³ by 5 eV. The sphere's plasmon needs ε₁ near −3.5 and a small ε₂.", "From 0.51 eV to 2.23 eV, ε₁ is negative for one polarisation and positive for another, and that is the widest of several such stretches. But to count as hyperbolic it has to be larger in size than ε₂ in both, and no such range is 0.05 eV wide. Within that stretch it comes nearest at 1.24 eV, where ε is −12 + 24i along a, 6.0 + 12i along b and 6.3 + 21i along c."]}, "run_times": {"this_property": ["r²SCAN single point with independent-particle optics (8 atoms, 240 k-points, 120-point k-mesh for the optics, 146 bands, k·p interpolation between the k-points): 2.0 min on 4 vCPUs (AMD EPYC)."]}}